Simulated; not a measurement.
{"formula": "MgV3O(PO4)3", "space_group": "P2_1/m", "property": "orbital make-up of the electronic states", "method": {"name": "r²SCAN+U (U = 1 eV on V), with Löwdin's projections of the states", "program": "our DFT code", "known_error": "In our tests on eleven compounds of Cr to Ni, VASP's U, which acts on other orbitals than our DFT code's, gave the d states 1 to 9 points more of the valence edge, in one made the lowest empty state another band's, and moved the d states' centre up by up to 0.4 eV and the anion's p down by up to 0.6 in the five where those were compared, while another choice of orbitals often changes a share by 10 to 60% of itself."}, "notes": ["Our DFT code projects the states on free atoms' orbitals, made orthogonal by Löwdin's method, and our own script averages over energy, so counts and shares are approximate.", "A shell's centre is the mean energy of the middle 80% of its filled states, over all its element's atoms, and its marks are the means around their 10% and 90% points. Its count includes its share of the bonds, so a formally empty shell has one too.", "What a shell has below the lowest energy that is counted, as in the 2s bands of N, O and F, is left out, so its count can be short.", "Energies are from the valence-band top, and states are counted down to −12 eV. A shell may have gaps between its marks, so its centre is a mean and needn't be a level. Weight in a distant band can pull a mark far out, and the centre too.", "The U lowers the filled states of the shell that it acts on and raises the empty ones, so these figures depend on its size.", "The shares of the highest filled and the lowest empty state are means over any states that are degenerate with them. Those within 0.3 eV can differ, since a flatter band nearby can outweigh that state.", "The rest of the states lies in shells that aren't named, such as most elements' outer s, or in no orbital, as between the atoms. Most metals' empty p shells aren't projected on, so their neighbours' counts and shares take in part of that weight.", "The remaining notes are on the crystal's structure and ground state.", "In our tests on oxides, the gap in r²SCAN with a U missed measured ones by 0.5 eV on average, and was about as often too wide as too narrow.", "r²SCAN+U can choose the wrong magnetic order, or give one to a crystal that really has none."], "caution": "The crystal's structure or ground state is in some doubt; see the notes after the results.", "values": {"filled_shells": {"V 3d": {"electrons_per_atom": 3.1, "centre_eV": -2.64, "lower_mark_eV": -7.1, "upper_mark_eV": -0.4}, "P 3p": {"electrons_per_atom": 1.0, "centre_eV": -7.36, "lower_mark_eV": -8.4, "upper_mark_eV": -4.7}, "O 2p": {"electrons_per_atom": 5.1, "centre_eV": -5.07, "lower_mark_eV": -8.4, "upper_mark_eV": -2.8}}, "shares_within_0.3_eV_of_the_valence_band_top_percent": {"V 3d": 74, "O 2p": 24, "P 3p": 1, "the rest": 2}, "shares_within_0.3_eV_of_the_conduction_band_bottom_percent": {"V 3d": 92, "O 2p": 6, "P 3p": 1, "the rest": 1}, "shares_of_the_highest_filled_state_percent": {"V 3d": 73, "O 2p": 25, "the rest": 2}, "shares_of_the_lowest_empty_state_percent": {"V 3d": 92, "O 2p": 8, "the rest": 1}, "other_spins_edge_below_the_valence_band_top_eV": 0.25, "other_spins_edge_above_the_conduction_band_bottom_eV": 0.49, "top_and_bottom_have_opposite_spins": false}, "structure": {"cell": {"a": 7.492, "b": 6.392, "c": 9.897, "beta": 100.33}, "sites": [["Mg", "2e", 0.3694, 0.25, 0.8058], ["V", "2a", 0, 0, 0], ["V", "2e", 0.3514, 0.25, 0.2049], ["V", "2e", 0.7804, 0.25, 0.4284], ["P", "2e", 0.2182, 0.25, 0.5029], ["P", "2e", 0.6756, 0.25, 0.1027], ["P", "2e", 0.7293, 0.25, 0.7607], ["O", "2e", 0.0257, 0.25, 0.4168], ["O", "2e", 0.1211, 0.25, 0.0962], ["O", "2e", 0.3489, 0.25, 0.4007], ["O", "2e", 0.4831, 0.25, 0.0181], ["O", "2e", 0.6289, 0.25, 0.249], ["O", "2e", 0.7736, 0.25, 0.6173], ["O", "2e", 0.9108, 0.25, 0.8649], ["O", "4f", 0.2162, 0.5483, 0.9088], ["O", "4f", 0.2504, 0.0648, 0.6036], ["O", "4f", 0.3894, 0.5651, 0.2126]], "relaxed_in": "r²SCAN+U (U = 1 eV on V)", "starting_structure": "a calculated one from the Materials Project"}, "ground_state": {"method": "r²SCAN+U", "program": "our DFT code", "energy_above_hull_meV_per_atom": 60, "magnetic_order": "ferrimagnetic", "kind_of_order_is_decided_in_this_method": false}, "notes_on_the_results": {"notes": ["The remaining notes are on the crystal's structure and ground state.", "The magnetic order is undecided, since the lowest states are too close to rank with confidence.", "The electrons with a U may settle in several states, and this is the lowest that a search found in this cell."]}, "run_times": {"this_property": ["Our DFT code, r²SCAN+U single point with density of states (40 atoms, 60 k-points, 432-point k-mesh for the density of states, spin-polarised): 5.0 min on 16 vCPUs (AMD EPYC)."]}}